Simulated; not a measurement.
{"formula": "MgAg5Zn2Ga", "space_group": "Cmc2_1", "property": "relaxed structure and formation energy", "method": {"name": "r²SCAN", "program": "dft", "known_error": "On alloys and other crystals with few anions or none in our tests, it missed measured formation enthalpies by 0.05 eV per atom and volumes by 1.5% on average. Its competing phases and elements may have used any of our builds. Put on one zero, their energies agreed within 0.13 meV per atom in nine of ten, but about one magnetic run in fifty ended in another state."}, "notes": ["A learned potential took the relaxation's first steps, and DFT finished it. No distortion of lower symmetry was looked for, except any that an order of spins or orbitals brings, so the crystal may be unstable against one.", "The hull is built from a list of measured and predicted phases of these elements, in the same method. Most of those were relaxed by a learned potential and then loosely by DFT, which in a few left the potential's cell as it was.", "In our tests the cohesive energies of 22 transition metals missed by 0.4 eV per atom on average, and a compound carries its elements' errors in proportion.", "The states at the Fermi level are averaged over about 0.1 eV.", "A label such as Ag1 counts that element's sites, in the structure's order.", "The formation energy is relative to hcp Mg, fcc Ag, hcp Zn and α-Ga.", "Our list of phases has no other structure of this formula, so none was compared."], "values": {"formation_energy_eV_per_atom": -0.023, "energy_above_hull_meV_per_atom": 59, "cohesive_energy_eV_per_atom": 2.45, "band_gap_eV": 0.0, "states_at_fermi_level_per_eV_per_atom": 0.29, "unenhanced_sommerfeld_coefficient_mJ_per_K2_per_mol_of_atoms": 0.69, "density_g_per_cm3": 8.33, "volume_Å3_per_atom": 16.93, "magnetic_order": "none", "dimensions_of_bonding": 3, "is_polar": true, "nearest_neighbours_Å": {"Ag–Ga": 2.64, "Mg–Ag": 2.74, "Ag–Zn": 2.77}, "neighbours": {"Mg": "5 Ag (1 at 2.74, 2 at 2.92 and 2 at 2.94 Å), 2 Mg at 2.90 Å, 2 Ga at 2.95 Å and 4 Zn (2 at 3.05 and 2 at 3.08 Å)", "Ag1": "1 Ga at 2.74 Å, 4 Zn (2 at 2.84 and 2 at 2.86 Å) and 6 Ag (2 at 2.85, 2 at 2.87 and 2 at 2.90 Å)", "Ag2": "1 Mg at 2.74 Å, 1 Ga at 2.76 Å, 4 Zn (2 at 2.78 and 2 at 2.82 Å) and 5 Ag (1 at 2.87, 2 at 2.90 and 2 at 2.91 Å)", "Ag3": "3 Zn (1 at 2.78 and 2 at 2.87 Å), 1 Ga at 2.78 Å, 6 Ag (2 at 2.85, 2 at 2.90 and 2 at 2.91 Å) and 2 Mg at 2.94 Å [anticuboctahedron]", "Ag4": "1 Ga at 2.64 Å, 3 Zn (1 at 2.77 and 2 at 2.84 Å), 5 Ag (2 at 2.85, 1 at 2.87 and 2 at 2.90 Å) and 2 Mg at 2.92 Å", "Ag5": "2 Ga at 2.72 Å, 2 Zn at 2.78 and 2.80 Å and 8 Ag (2 at 2.85, 2 at 2.90 and 4 at 2.91 Å) [anticuboctahedron]", "Zn1 and Zn2": "8 Ag at 2.77 to 2.87 Å, 2 Zn at 2.90 Å and 2 Mg at 3.05 to 3.08 Å", "Ga": "6 Ag at 2.64 to 2.78 Å, 2 Ga at 2.90 Å and 2 Mg at 2.95 Å"}, "lowest_mixture_of_other_formulas": [{"formula": "Ag6Zn7", "space_group": "R-3m", "share_of_atoms": 0.342, "formation_energy_eV_per_atom": -0.052, "structure_is_from": "Alexandria"}, {"formula": "MgAg3", "space_group": "Cmcm", "share_of_atoms": 0.328, "formation_energy_eV_per_atom": -0.13, "structure_is_by_analogy": true}, {"formula": "Ag4ZnGa", "space_group": "Pnma", "share_of_atoms": 0.228, "formation_energy_eV_per_atom": -0.036, "structure_is_from": "Alexandria"}, {"formula": "Mg2Ga5", "space_group": "I4/mmm", "share_of_atoms": 0.102, "formation_energy_eV_per_atom": -0.137, "structure_is_from": "the Materials Project"}], "energy_above_that_mixture_meV_per_atom": 59}, "structure": {"cell": {"a": 2.897, "b": 16.12, "c": 13.049}, "sites": [["Mg", "4a", 0, 0.2271, 0], ["Ag", "4a", 0, 0.0293, 0.3082], ["Ag", "4a", 0, 0.0573, 0.0002], ["Ag", "4a", 0, 0.2009, 0.6743], ["Ag", "4a", 0, 0.2069, 0.3238], ["Ag", "4a", 0, 0.4538, 0.1453], ["Zn", "4a", 0, 0.3732, 0.6646], ["Zn", "4a", 0, 0.3781, 0.337], ["Ga", "4a", 0, 0.114, 0.4901]], "relaxed_in": "r²SCAN", "before_relaxation": {"source": "a calculated one from the Alexandria database", "space_group": "Cmc2_1", "cell": {"a": 2.948, "b": 16.58, "c": 12.939}, "sites": [["Mg", "4a", 0, 0.227, 0], ["Ag", "4a", 0, 0.0303, 0.3077], ["Ag", "4a", 0, 0.0582, 0.0015], ["Ag", "4a", 0, 0.2005, 0.6728], ["Ag", "4a", 0, 0.208, 0.3241], ["Ag", "4a", 0, 0.4532, 0.1451], ["Zn", "4a", 0, 0.3722, 0.6647], ["Zn", "4a", 0, 0.3783, 0.3376], ["Ga", "4a", 0, 0.1126, 0.4887]]}}, "notes_on_the_results": {"notes": ["No lower state came from starting with parallel spins."]}, "run_times": {"relaxation_and_ground_state": ["The learned potential PET-MAD, first guess at the structure, which DFT may not use (18 atoms): 23 s on 4 vCPUs (AMD EPYC).", "r²SCAN single point, 2 runs (18 atoms): 44 s (144 k-points, light settings) and 53 s (40 k-points, spin-polarised) on 4 vCPUs (Intel Xeon).", "r²SCAN single point, 3 runs (18 atoms): from 29 s to 37 s (both of those: 144 k-points, spin-polarised, light settings) on 16 vCPUs (Intel Xeon), summing to 99 s.", "r²SCAN relaxation, 2 runs (18 atoms): 54 s (160 k-points, 5 steps) and 76 s (320 k-points, 4 steps) on 16 vCPUs (Intel Xeon).", "r²SCAN single point with band energies (18 atoms, 160 k-points, bands at 153 k-points): 2.1 min on 16 vCPUs (Intel Xeon).", "Together these used 1.7 vCPU-hours."]}}